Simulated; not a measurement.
{"formula": "Fr2PtH4", "space_group": "I4/mmm", "property": "refractive index and optical absorption", "method": {"name": "r²SCAN+rVV10 by independent particles, moved to HSE06's gap, without excitons, local fields, phonons or spin–orbit coupling", "program": "dft", "known_error": "In our tests on 54 crystals with direct gaps over 1.2 eV, it missed the refractive index measured below the gap by 3% on average, while Abbe numbers were about a quarter too high, and absorption near the edge was often only half the measured."}, "notes": ["If p, d or f levels of Pt form a band edge, spin–orbit coupling mixes them, which can brighten a weak or forbidden transition, though not one that parity forbids, and can shrink the spread between polarisations.", "The onsets share the error of HSE06's gap. In our tests on nine compounds of Pd, Pt or Ir without moments, none an oxide, fluoride or chloride, HSE06 missed the measured gap by 0.3 eV on average, either way.", "Coordinates of k are in the reciprocal axes of the conventional cell.", "The remaining notes are on the crystal's structure and ground state.", "Nearly all the compounds of Fr from which the hull is built are copies of like elements' compounds, so a missing competing phase is likelier than usual.", "The gap in r²SCAN+rVV10 is typically 20 to 30% too narrow, by our tests.", "With spin–orbit coupling a gap in r²SCAN+rVV10 is usually too narrow, so it needn't be nearer the real one than the gap without."], "caution": "Some of these results are doubtful; see the notes after them.", "structure": {"cell": {"a": 6.221, "c": 8.878}, "sites": [["Fr", "4d", 0, 0.5, 0.25], ["Pt", "2a", 0, 0, 0], ["H", "8h", 0.1875, 0.1875, 0]], "relaxed_in": "r²SCAN+rVV10", "starting_structure": "a guess, made by putting other elements into another crystal's structure, with its cell estimated from like compounds, by learned potentials and a fit to DFT's volumes"}, "values": {"refractive_index_at_long_wavelengths": 1.83, "electronic_permittivity": 3.34, "refractive_index_at_589_nm": 1.89, "refractive_index_at_589_nm_by_polarisation": {"across c": 1.88, "along c": 1.9}, "birefringence_at_long_wavelengths": 0.002, "birefringence_at_589_nm": 0.02, "abbe_number": 18, "onset_of_direct_absorption_at_1_per_μm_eV": 3.47, "onset_above_band_gap_eV": 0.27, "onset_of_direct_absorption_at_10_per_μm_eV": 4.02, "direct_absorption_at_589_nm_per_μm": 0, "efficiency_of_an_ideal_solar_cell_0.5_μm_thick_by_direct_absorption_percent": 1.2}, "ground_state": {"method": "r²SCAN+rVV10", "program": "dft", "energy_above_hull_meV_per_atom": 6, "magnetic_order": "none"}, "notes_on_the_results": {"notes": ["Every transition is moved up by 0.74 eV, which makes the least direct gap 3.47 eV, as in HSE06. The band gap in HSE06 is 3.20 eV, and without phonons nothing is absorbed between the two.", "The transition across r²SCAN+rVV10's least direct gap, at a point near k = (0, 0, 0.71), is weak: its Kane energy 2|p|²/m is 0.87 eV, as a mean over polarisations (0.00 across c and 2.6 along c). No transition at that point up to 3.0 eV higher has a mean Kane energy of 1 eV.", "Some polarisation reaches 1 per μm at 3.47 eV, and at 3.57 eV all of them do, a spread of 0.10 eV. By axis, it is first reached at 3.57 eV across c and 3.47 eV along c.", "Up to 10 eV, the mean ε₂, smoothed by 0.1 eV, has peaks of 2.7 at 5.7 eV, 2.9 at 6.6 eV, 2.5 at 7.4 eV and 2.6 at 9.5 eV.", "Spin–orbit coupling, which is left out, narrows the least direct gap by 0.33 eV, and may move the onsets by as much. A solar cell's efficiency could be far from this one.", "The remaining notes are on the crystal's structure and ground state.", "The crystal lies 6 meV per atom above another structure of this formula, one built by analogy with a form of Cs₂PtH₄, in space group P4_2/mnm."]}, "run_times": {"this_property": ["HSE06 single point with band energies (7 atoms, 75 k-points, bands at 6 k-points): 15 s on 16 vCPUs (Intel Xeon).", "r²SCAN+rVV10 single point with independent-particle optics, 2 runs (7 atoms, 5×5×5 k-mesh): 29 s (1 k-point for the optics, 20 empty bands) and 1.8 min (37 empty bands, k·p interpolation between the k-points) on 4 vCPUs (Intel Xeon).", "Together these used 13 vCPU-minutes."]}}